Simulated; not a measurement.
{"formula": "Hf3VGa2N2", "space_group": "P3m1", "property": "magnetic ground state among collinear orders", "method": {"name": "r²SCAN", "program": "dft", "known_error": "On metals of V to Ni other than oxides and halides in our tests, it told rightly whether a magnet has a net moment or is an antiferromagnet in 82 of 96, made strong magnets' net moments 14% too large on average, and gave moments to 13 of 22 that have no magnetic order. Its competing phases and elements may have used any of our builds. Put on one zero, their energies agreed within 0.13 meV per atom in nine of ten, but about one magnetic run in fifty ended in another state."}, "notes": ["The moments are spins alone, and a site's is that within a sphere whose radius is about 0.4 of its atom's shortest bond.", "A label such as Hf1 counts that element's sites, in the structure's order.", "The values with spin–orbit coupling rest on a further run, with no atom moved and the spins started along c. All the others leave it out.", "Plain r²SCAN's moments in the antiferromagnetic metals that we tested were about right where the measured ones are large, but 1 to 2 μB too high where those are about 2 μB or less. Plain r²SCAN also gives moments, small or large, to many metals that have no magnetic order."], "caution": "Some of these results are doubtful; see the notes after them.", "structure": {"cell": {"a": 3.165, "c": 13.48}, "sites": [["Hf", "1a", 0, 0, 0], ["Hf", "1a", 0, 0, 0.3285], ["Hf", "1b", "1/3", "2/3", 0.5185], ["V", "1b", "1/3", "2/3", 0.8325], ["Ga", "1a", 0, 0, 0.6834], ["Ga", "1b", "1/3", "2/3", 0.165], ["N", "1c", "2/3", "1/3", 0.4237], ["N", "1c", "2/3", "1/3", 0.9068]], "relaxed_in": "r²SCAN", "starting_structure": "a calculated one from the Open Quantum Materials Database"}, "values": {"magnetic_order": "antiferromagnetic", "kind_of_order_is_decided_in_this_method": true, "net_moment_μB_per_formula_unit": 0.0, "site_moments_μB": {"Hf1": [0.06, -0.06], "V": [1.22, -1.22], "N2": [0.04, -0.04]}, "with_spin_orbit": {"sizes_of_spin_moments_μB": {"V": 1.23}}, "without_it_on_the_same_k_points": {"sizes_of_spin_moments_μB": {"V": 1.23}}, "list_of_orders": [{"order": "the ground state's order (spins opposed in none of the V–V pairs at 3.16 Å, none at 5.47 Å and all at 13.52 Å)", "energy_meV_per_magnetic_atom": -2.3}, {"order": "parallel spins", "energy_meV_per_magnetic_atom": 0}, {"order": "spins opposed in 2/3 of the V–V pairs at 3.16 Å, 1/3 at 5.47 Å and none at 13.52 Å", "energy_meV_per_magnetic_atom": 9.3}, {"order": "spins opposed in 2/3 of the V–V pairs at 3.16 Å, 2/3 at 5.47 Å and none at 13.52 Å", "energy_meV_per_magnetic_atom": 14.4}]}, "ground_state": {"method": "r²SCAN", "program": "dft", "energy_above_hull_meV_per_atom": 110}, "notes_on_the_results": {"notes": ["By their coarse meshes of k-points, the list's energies can be several meV off.", "Spins are parallel out to 12.66 Å, and opposed in all of the V–V pairs at 13.48 Å and in none at 13.80 Å. The spins form alternating (001) layers, 13.5 Å apart.", "This is the lowest state found from seven collinear starts. The list's distances and energies, per V, are from rougher runs with fewer k-points, on the structure relaxed from parallel spins. With the two compared states relaxed and with the full k-points, this state lies 5.1 meV per V below parallel spins. The list leaves out further states, from +16.4 up.", "By our own fit to the orders' energies, the V–V pairs at 3.16 Å favour opposed spins, yet this order has them parallel. So a non-collinear order, which this search leaves out, may be lower."]}}